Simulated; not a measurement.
{"formula": "LiBaF3", "space_group": "Pm-3m", "property": "orbital make-up of the electronic states", "method": {"name": "r²SCAN, with Löwdin's projections of the states", "program": "our DFT code", "known_error": "In our tests on 61 crystals, our DFT code and VASP agreed within 0.05 eV on a centre and 1 point on a share nine times in ten, but another choice of orbitals often changes a share by 10 to 60% of itself, and typically moves a centre by 0.1 eV, or by 0.3 for an early metal's d and 0.7 for a metal's p."}, "notes": ["Our DFT code projects the states on free atoms' orbitals, made orthogonal by Löwdin's method, and our own script averages over energy, so counts and shares are approximate.", "A shell's centre is the mean energy of the middle 80% of its filled states, over all its element's atoms, and its marks are the means around their 10% and 90% points. Its count includes its share of the bonds, so a formally empty shell has one too.", "What a shell has below the lowest energy that is counted, as in the 2s bands of N, O and F, is left out, so its count can be short.", "Energies are from the valence-band top, and states are counted down to −12 eV, or −17 for Ba 5p. A shell may have gaps between its marks, so its centre is a mean and needn't be a level. Weight in a distant band can pull a mark far out, and the centre too.", "The shares of the highest filled and the lowest empty state are means over any states that are degenerate with them. Those within 0.3 eV can differ, since a flatter band nearby can outweigh that state.", "The rest of the states lies in shells that aren't named, such as most elements' outer s, or in no orbital, as between the atoms. Most metals' empty p shells aren't projected on, so their neighbours' counts and shares take in part of that weight.", "The empty d shell of Ba is projected on for the shares, and not for the counts.", "The d shell of Ba is wide enough to take in part of the neighbours' states, so its weight in the filled states can be too high.", "These states are calculated without spin–orbit coupling, which would split Ba 5p.", "The remaining notes are on the crystal's structure and ground state.", "The gap of a halide in r²SCAN is typically 25 to 35% too narrow, by our tests."], "structure": {"cell": {"a": 3.982}, "sites": [["Li", "1a", 0, 0, 0], ["Ba", "1b", 0.5, 0.5, 0.5], ["F", "3d", 0.5, 0, 0]], "relaxed_in": "r²SCAN", "starting_structure": "a calculated one from the Materials Project"}, "values": {"filled_shells": {"Ba 5p": {"electrons_per_atom": 5.9, "centre_eV": -8.58, "lower_mark_eV": -8.9, "upper_mark_eV": -7.4}, "F 2p": {"electrons_per_atom": 5.8, "centre_eV": -1.02, "lower_mark_eV": -2.1, "upper_mark_eV": -0.2}}, "shares_within_0.3_eV_of_the_valence_band_top_percent": {"F 2p": 98, "the rest": 2}, "shares_within_0.3_eV_of_the_conduction_band_bottom_percent": {"Ba 5d": 93, "F 2p": 1, "the rest": 6}, "shares_of_the_highest_filled_state_percent": {"F 2p": 97, "the rest": 3}, "shares_of_the_lowest_empty_state_percent": {"Ba 5d": 95, "the rest": 5}}, "ground_state": {"method": "r²SCAN", "program": "our DFT code", "energy_above_hull_meV_per_atom": 0, "magnetic_order": "none"}, "notes_on_the_results": {"notes": ["The highest energy at which Ba 5p holds most of the states is −8.18 eV, and the next band begins 5.50 eV above that."]}, "run_times": {"this_property": ["Our DFT code, r²SCAN single point with density of states, 2 runs (5 atoms, 7×7×7 k-mesh, 14×14×14 k-mesh for the density of states): 5 to 13 s each on 4 vCPUs.", "Of these, the runs added for the analysis of the shells (methods run: r²SCAN) used 52 vCPU-seconds.", "Of these, the runs added for the analysis of the band edges (methods run: r²SCAN) used 20 vCPU-seconds.", "A calculation may also rest on runs that weren't added for it."]}}